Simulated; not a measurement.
{"material": "amorphous Sn₀.₈Ga₀.₂O₁.₉ on GaN", "family": "amorphous insulators on GaN and silicon carbide", "design": {"channel": "GaN", "host": "Sn", "guest": "Ga", "share": 0.2, "nitrogen": 0}, "what": "one periodic stack of amorphous Sn₀.₈Ga₀.₂O₁.₉ and GaN(0001), with two interfaces", "formula": "Ga128Sn32H18N120O85", "method": "Quenched from the melt with the learned potential PET-MAD, and partly relaxed in r²SCAN with the channel's inner planes held. The barriers use this stack's line-up, HSE06 edges for the channel, and dielectric-dependent PBE0 edges for the vibrating glass. The channel is two mirrored halves, whose backs are capped with hydrogen and face each other across a gap.", "check_against_measurements": {"summary": "Barriers for holes were compared with 18 photoemission values from three groups, mostly of simple oxides on GaN. A change of insulator within one group's values was 0.63 eV off, against 1.03 eV for predicting no change, but among the metal oxides alone it was hardly better than predicting no change. Barriers for electrons failed the same check (1.6 eV off, no better than no change), and oxynitrides, the interface's own dipole and the other properties are unchecked.", "properties": {"barrier for holes": {"bar": "missed, with an error in a change of 0.63 eV, where 0.5 was allowed and predicting no change gives 1.03", "least_change_taken_as_resolved": "0.65 eV"}}, "failed": {"barrier for electrons": "an error in a change of 1.63 eV, against a bar of 0.50 and 1.60 for predicting no change"}}, "caveats": ["The hybrid's gaps of these glasses can miss those of real films by about 2 eV either way. Silica's is 9.9 eV against a measured 8.9 (Afanas'ev and Stesmans, 2000), and MgO's barriers on GaN are 2.3 eV for holes and 0.1 for electrons, against a measured 1.2 and 2.8 (Supardan and colleagues, 2019)."], "caution": "Some of these results are doubtful; see the notes after them.", "quench_ps": 14.1, "barriers_ev": {"electrons": -1.089, "holes": 0.997}, "r2scan_gap_at_one_k_point_ev": 1.395, "largest_force_left_ev_angstrom": 0.028, "structure_from_learned_potential": {"lattice_angstrom": [[9.567, 5.524, 0.0], [-9.567, 5.524, 0.0], [0.0, 0.0, 47.717]], "sites_fractional": [["Ga", 0.9983, 0.5006, 0.5903], ["Ga", 0.161, 0.8302, 0.5886], ["Ga", 0.9993, 0.998, 0.5941], ["Ga", 0.1627, 0.3305, 0.5887], ["Ga", 0.3309, 0.664, 0.5868], ["Ga", 0.3295, 0.1648, 0.588], ["Ga", 0.4985, 0.4997, 0.5866], ["Ga", 0.6649, 0.833, 0.5878], ["Ga", 0.4958, 0.9985, 0.5858], ["Ga", 0.6638, 0.3343, 0.5872], ["Ga", 0.8304, 0.6676, 0.5879], ["Ga", 0.8312, 0.1681, 0.587], ["N", 0.1636, 0.6648, 0.5749], ["N", 0.3282, 0.9973, 0.5743], ["N", 0.1617, 0.1639, 0.5757], ["N", 0.3294, 0.4962, 0.5743], ["N", 0.4979, 0.8322, 0.5739], ["N", 0.4965, 0.3319, 0.5739], ["N", 0.6628, 0.6668, 0.5736], ["N", 0.8344, 0.0005, 0.5763], ["N", 0.6632, 0.1663, 0.5738], ["N", 0.833, 0.4996, 0.5751], ["N", 0.9983, 0.8359, 0.5752], ["N", 0.9992, 0.3354, 0.5748], ["Ga", 0.1656, 0.6663, 0.534], ["Ga", 0.332, 0.9995, 0.5336], ["Ga", 0.165, 0.1655, 0.5347], ["Ga", 0.3325, 0.4989, 0.5336], ["Ga", 0.5001, 0.833, 0.5333], ["Ga", 0.4993, 0.3328, 0.5334], ["Ga", 0.6664, 0.6668, 0.5334], ["Ga", 0.8349, 0.9999, 0.5348], ["Ga", 0.6665, 0.1669, 0.5333], ["Ga", 0.834, 0.5003, 0.5341], ["Ga", 0.0, 0.8349, 0.5346], ["Ga", 0.0005, 0.3345, 0.5341], ["N", 0.0, 0.5, 0.5202], ["N", 0.1667, 0.8333, 0.5202], ["N", 0.0, 0.0, 0.5202], ["N", 0.1667, 0.3333, 0.5202], ["N", 0.3333, 0.6667, 0.5202], ["N", 0.3333, 0.1667, 0.5202], ["N", 0.5, 0.5, 0.5202], ["N", 0.6667, 0.8333, 0.5202], ["N", 0.5, 0.0, 0.5202], ["N", 0.6667, 0.3333, 0.5202], ["N", 0.8333, 0.6667, 0.5202], ["N", 0.8333, 0.1667, 0.5202], ["Ga", 0.0, 0.5, 0.4791], ["Ga", 0.1667, 0.8333, 0.4791], ["Ga", 0.0, 0.0, 0.4791], ["Ga", 0.1667, 0.3333, 0.4791], ["Ga", 0.3333, 0.6667, 0.4791], ["Ga", 0.3333, 0.1667, 0.4791], ["Ga", 0.5, 0.5, 0.4791], ["Ga", 0.6667, 0.8333, 0.4791], ["Ga", 0.5, 0.0, 0.4791], ["Ga", 0.6667, 0.3333, 0.4791], ["Ga", 0.8333, 0.6667, 0.4791], ["Ga", 0.8333, 0.1667, 0.4791], ["N", 0.1667, 0.6667, 0.4657], ["N", 0.3333, 1.0, 0.4657], ["N", 0.1667, 0.1667, 0.4657], ["N", 0.3333, 0.5, 0.4657], ["N", 0.5, 0.8333, 0.4657], ["N", 0.5, 0.3333, 0.4657], ["N", 0.6667, 0.6667, 0.4657], ["N", 0.8333, 1.0, 0.4657], ["N", 0.6667, 0.1667, 0.4657], ["N", 0.8333, 0.5, 0.4657], ["N", 0.0, 0.8333, 0.4657], ["N", 1.0, 0.3333, 0.4657], ["Ga", 0.1667, 0.6667, 0.4247], ["Ga", 0.3333, 1.0, 0.4247], ["Ga", 0.1667, 0.1667, 0.4247], ["Ga", 0.3333, 0.5, 0.4247], ["Ga", 0.5, 0.8333, 0.4247], ["Ga", 0.5, 0.3333, 0.4247], ["Ga", 0.6667, 0.6667, 0.4247], ["Ga", 0.8333, 1.0, 0.4247], ["Ga", 0.6667, 0.1667, 0.4247], ["Ga", 0.8333, 0.5, 0.4247], ["Ga", 0.0, 0.8333, 0.4247], ["Ga", 1.0, 0.3333, 0.4247], ["N", 0.0, 0.5, 0.4113], ["N", 0.1667, 0.8333, 0.4113], ["N", 0.0, 0.0, 0.4113], ["N", 0.1667, 0.3333, 0.4113], ["N", 0.3333, 0.6667, 0.4113], ["N", 0.3333, 0.1667, 0.4113], ["N", 0.5, 0.5, 0.4113], ["N", 0.6667, 0.8333, 0.4113], ["N", 0.5, 0.0, 0.4113], ["N", 0.6667, 0.3333, 0.4113], ["N", 0.8333, 0.6667, 0.4113], ["N", 0.8333, 0.1667, 0.4113], ["Ga", 0.0, 0.5, 0.3703], ["Ga", 0.1667, 0.8333, 0.3703], ["Ga", 0.0, 0.0, 0.3703], ["Ga", 0.1667, 0.3333, 0.3703], ["Ga", 0.3333, 0.6667, 0.3703], ["Ga", 0.3333, 0.1667, 0.3703], ["Ga", 0.5, 0.5, 0.3703], ["Ga", 0.6667, 0.8333, 0.3703], ["Ga", 0.5, 0.0, 0.3703], ["Ga", 0.6667, 0.3333, 0.3703], ["Ga", 0.8333, 0.6667, 0.3703], ["Ga", 0.8333, 0.1667, 0.3703], ["N", 0.1667, 0.6667, 0.3569], ["N", 0.3333, 1.0, 0.3569], ["N", 0.1667, 0.1667, 0.3569], ["N", 0.3333, 0.5, 0.3569], ["N", 0.5, 0.8333, 0.3569], ["N", 0.5, 0.3333, 0.3569], ["N", 0.6667, 0.6667, 0.3569], ["N", 0.8333, 1.0, 0.3569], ["N", 0.6667, 0.1667, 0.3569], ["N", 0.8333, 0.5, 0.3569], ["N", 0.0, 0.8333, 0.3569], ["N", 1.0, 0.3333, 0.3569], ["H", 0.3333, 1.0, 0.3355], ["H", 0.1667, 0.1667, 0.3355], ["H", 0.3333, 0.5, 0.3355], ["H", 0.5, 0.8333, 0.3355], ["H", 0.6667, 0.6667, 0.3355], ["H", 0.6667, 0.1667, 0.3355], ["H", 0.8333, 0.5, 0.3355], ["H", 0.0, 0.8333, 0.3355], ["H", 1.0, 0.3333, 0.3355], ["Ga", 0.0032, 0.5017, 0.9985], ["Ga", 0.1693, 0.8317, 0.9999], ["Ga", 0.0016, 0.0002, 0.9996], ["Ga", 0.1684, 0.3328, 0.0001], ["Ga", 0.3368, 0.6676, 0.001], ["Ga", 0.3343, 0.1653, 0.0005], ["Ga", 0.5043, 0.5006, 0.0004], ["Ga", 0.6705, 0.8333, 0.0005], ["Ga", 0.5031, 0.0002, 0.0017], ["Ga", 0.672, 0.331, 0.9976], ["Ga", 0.8351, 0.6649, 0.0001], ["Ga", 0.8365, 0.1654, 0.9996], ["N", 0.1703, 0.6671, 0.0138], ["N", 0.3356, 0.9994, 0.0137], ["N", 0.1684, 0.1666, 0.0136], ["N", 0.3355, 0.4996, 0.0133], ["N", 0.5036, 0.8335, 0.0137], ["N", 0.5034, 0.3322, 0.0123], ["N", 0.6686, 0.6669, 0.0141], ["N", 0.8356, 0.999, 0.0137], ["N", 0.67, 0.1654, 0.0138], ["N", 0.8349, 0.4976, 0.013], ["N", 0.0039, 0.8345, 0.0129], ["N", 0.0021, 0.3331, 0.0127], ["Ga", 0.1666, 0.6664, 0.0543], ["Ga", 0.3333, 0.9997, 0.0545], ["Ga", 0.1667, 0.1666, 0.0543], ["Ga", 0.3336, 0.4997, 0.0543], ["Ga", 0.5007, 0.8333, 0.0546], ["Ga", 0.5012, 0.3332, 0.0537], ["Ga", 0.6672, 0.6668, 0.0545], ["Ga", 0.8338, 0.0002, 0.0543], ["Ga", 0.6677, 0.1673, 0.0542], ["Ga", 0.8335, 0.4992, 0.0537], ["Ga", 0.0006, 0.8337, 0.0539], ["Ga", 0.0002, 0.3335, 0.0538], ["N", 0.0, 0.5, 0.0678], ["N", 0.1667, 0.8333, 0.0678], ["N", 0.0, 0.0, 0.0678], ["N", 0.1667, 0.3333, 0.0678], ["N", 0.3333, 0.6667, 0.0678], ["N", 0.3333, 0.1667, 0.0678], ["N", 0.5, 0.5, 0.0678], ["N", 0.6667, 0.8333, 0.0678], ["N", 0.5, 0.0, 0.0678], ["N", 0.6667, 0.3333, 0.0678], ["N", 0.8333, 0.6667, 0.0678], ["N", 0.8333, 0.1667, 0.0678], ["Ga", 0.0, 0.5, 0.1089], ["Ga", 0.1667, 0.8333, 0.1089], ["Ga", 0.0, 0.0, 0.1089], ["Ga", 0.1667, 0.3333, 0.1089], ["Ga", 0.3333, 0.6667, 0.1089], ["Ga", 0.3333, 0.1667, 0.1089], ["Ga", 0.5, 0.5, 0.1089], ["Ga", 0.6667, 0.8333, 0.1089], ["Ga", 0.5, 0.0, 0.1089], ["Ga", 0.6667, 0.3333, 0.1089], ["Ga", 0.8333, 0.6667, 0.1089], ["Ga", 0.8333, 0.1667, 0.1089], ["N", 0.1667, 0.6667, 0.1223], ["N", 0.3333, 1.0, 0.1223], ["N", 0.1667, 0.1667, 0.1223], ["N", 0.3333, 0.5, 0.1223], ["N", 0.5, 0.8333, 0.1223], ["N", 0.5, 0.3333, 0.1223], ["N", 0.6667, 0.6667, 0.1223], ["N", 0.8333, 1.0, 0.1223], ["N", 0.6667, 0.1667, 0.1223], ["N", 0.8333, 0.5, 0.1223], ["N", 0.0, 0.8333, 0.1223], ["N", 1.0, 0.3333, 0.1223], ["Ga", 0.1667, 0.6667, 0.1633], ["Ga", 0.3333, 1.0, 0.1633], ["Ga", 0.1667, 0.1667, 0.1633], ["Ga", 0.3333, 0.5, 0.1633], ["Ga", 0.5, 0.8333, 0.1633], ["Ga", 0.5, 0.3333, 0.1633], ["Ga", 0.6667, 0.6667, 0.1633], ["Ga", 0.8333, 1.0, 0.1633], ["Ga", 0.6667, 0.1667, 0.1633], ["Ga", 0.8333, 0.5, 0.1633], ["Ga", 0.0, 0.8333, 0.1633], ["Ga", 1.0, 0.3333, 0.1633], ["N", 0.0, 0.5, 0.1767], ["N", 0.1667, 0.8333, 0.1767], ["N", 0.0, 0.0, 0.1767], ["N", 0.1667, 0.3333, 0.1767], ["N", 0.3333, 0.6667, 0.1767], ["N", 0.3333, 0.1667, 0.1767], ["N", 0.5, 0.5, 0.1767], ["N", 0.6667, 0.8333, 0.1767], ["N", 0.5, 0.0, 0.1767], ["N", 0.6667, 0.3333, 0.1767], ["N", 0.8333, 0.6667, 0.1767], ["N", 0.8333, 0.1667, 0.1767], ["Ga", 0.0, 0.5, 0.2177], ["Ga", 0.1667, 0.8333, 0.2177], ["Ga", 0.0, 0.0, 0.2177], ["Ga", 0.1667, 0.3333, 0.2177], ["Ga", 0.3333, 0.6667, 0.2177], ["Ga", 0.3333, 0.1667, 0.2177], ["Ga", 0.5, 0.5, 0.2177], ["Ga", 0.6667, 0.8333, 0.2177], ["Ga", 0.5, 0.0, 0.2177], ["Ga", 0.6667, 0.3333, 0.2177], ["Ga", 0.8333, 0.6667, 0.2177], ["Ga", 0.8333, 0.1667, 0.2177], ["N", 0.1667, 0.6667, 0.2311], ["N", 0.3333, 1.0, 0.2311], ["N", 0.1667, 0.1667, 0.2311], ["N", 0.3333, 0.5, 0.2311], ["N", 0.5, 0.8333, 0.2311], ["N", 0.5, 0.3333, 0.2311], ["N", 0.6667, 0.6667, 0.2311], ["N", 0.8333, 1.0, 0.2311], ["N", 0.6667, 0.1667, 0.2311], ["N", 0.8333, 0.5, 0.2311], ["N", 0.0, 0.8333, 0.2311], ["N", 1.0, 0.3333, 0.2311], ["H", 0.3333, 1.0, 0.2525], ["H", 0.1667, 0.1667, 0.2525], ["H", 0.3333, 0.5, 0.2525], ["H", 0.5, 0.8333, 0.2525], ["H", 0.6667, 0.6667, 0.2525], ["H", 0.6667, 0.1667, 0.2525], ["H", 0.8333, 0.5, 0.2525], ["H", 0.0, 0.8333, 0.2525], ["H", 1.0, 0.3333, 0.2525], ["O", 0.8185, 0.6742, 0.6248], ["Sn", 0.9875, 0.3261, 0.6526], ["O", 0.9977, 0.1232, 0.9114], ["O", 0.0806, 0.1399, 0.8113], ["O", 0.8209, 0.146, 0.9611], ["O", 0.9599, 0.004, 0.7171], ["Ga", 0.0602, 0.1875, 0.7297], ["O", 0.4928, 0.1322, 0.7713], ["O", 0.9132, 0.181, 0.8474], ["O", 0.8289, 0.8404, 0.9177], ["Ga", 0.6697, 0.1547, 0.9436], ["Sn", 0.641, 0.3266, 0.7427], ["O", 0.9166, 0.4172, 0.8813], ["O", 0.6226, 0.2439, 0.8245], ["O", 0.7599, 0.8692, 0.8266], ["Sn", 0.7659, 0.1135, 0.7034], ["Sn", 0.3256, 0.4938, 0.6508], ["O", 0.3428, 0.6582, 0.6254], ["Ga", 0.0322, 0.1455, 0.8711], ["O", 0.5019, 0.3768, 0.8658], ["Sn", 0.725, 0.4322, 0.8066], ["O", 0.0258, 0.6688, 0.6853], ["O", 0.9946, 0.963, 0.8636], ["O", 0.9364, 0.7587, 0.7302], ["O", 0.4988, 0.6658, 0.6689], ["O", 0.9231, 0.1369, 0.6735], ["O", 0.0204, 0.0147, 0.6317], ["O", 0.649, 0.8233, 0.6267], ["O", 0.3897, 0.5662, 0.7853], ["O", 0.831, 0.7994, 0.6776], ["Sn", 0.9962, 0.8574, 0.8979], ["O", 0.4953, 0.884, 0.8132], ["O", 0.3398, 0.1624, 0.6264], ["O", 0.8254, 0.2038, 0.6246], ["O", 0.1606, 0.4979, 0.6705], ["O", 0.8336, 0.6711, 0.9627], ["O", 0.3557, 0.674, 0.9615], ["Sn", 0.4054, 0.0492, 0.7341], ["O", 0.0224, 0.6923, 0.912], ["Sn", 0.1577, 0.6559, 0.9358], ["Sn", 0.3438, 0.5007, 0.9372], ["O", 0.4442, 0.2454, 0.7247], ["O", 0.9129, 0.4949, 0.824], ["O", 0.6751, 0.6493, 0.7253], ["Ga", 0.8727, 0.5469, 0.891], ["O", 0.5064, 0.1528, 0.9163], ["Sn", 0.1107, 0.0204, 0.7807], ["O", 0.9366, 0.2587, 0.728], ["O", 0.9098, 0.9646, 0.7728], ["O", 0.162, 0.8231, 0.6271], ["Sn", 0.6771, 0.6743, 0.6491], ["Sn", 0.3354, 0.9967, 0.9376], ["O", 0.8092, 0.2867, 0.6761], ["Sn", 0.1641, 0.1654, 0.9371], ["Sn", 0.5134, 0.833, 0.9351], ["Sn", 0.2129, 0.3667, 0.7923], ["O", 0.6668, 0.3008, 0.9602], ["O", 0.5995, 0.4381, 0.771], ["Sn", 0.5807, 0.0796, 0.8013], ["O", 0.3019, 0.1296, 0.9621], ["Ga", 0.4963, 0.327, 0.6475], ["O", 0.6429, 0.7498, 0.7732], ["O", 0.5126, 0.5206, 0.9616], ["Sn", 0.491, 0.8286, 0.6501], ["Sn", 0.1235, 0.7809, 0.7219], ["O", 0.2068, 0.2871, 0.8751], ["Sn", 0.8221, 0.6218, 0.6987], ["Sn", 0.7963, 0.8514, 0.7387], ["Sn", 0.5227, 0.5603, 0.7555], ["Sn", 0.8765, 0.0605, 0.809], ["Sn", 0.6528, 0.1714, 0.6482], ["O", 0.1639, 0.2219, 0.6983], ["O", 0.0541, 0.8634, 0.8081], ["O", 0.7304, 0.6074, 0.8169], ["O", 0.3538, 0.3306, 0.9217], ["O", 0.5008, 0.9937, 0.9616], ["O", 0.1964, 0.3351, 0.9613], ["O", 0.7623, 0.1137, 0.7887], ["O", 0.9972, 0.0289, 0.9613], ["O", 0.3861, 0.3695, 0.6702], ["O", 0.1805, 0.0084, 0.9146], ["Ga", 0.3464, 0.3222, 0.7073], ["O", 0.1578, 0.3423, 0.6278], ["O", 0.6916, 0.943, 0.7263], ["O", 0.4964, 0.9949, 0.6251], ["O", 0.7035, 0.506, 0.9117], ["O", 0.7883, 0.3626, 0.7725], ["O", 0.3431, 0.8352, 0.918], ["O", 0.4816, 0.1614, 0.668], ["O", 0.2039, 0.9626, 0.7515], ["O", 0.2156, 0.5368, 0.9148], ["O", 0.1087, 0.6241, 0.7449], ["O", 0.6249, 0.0035, 0.6714], ["Sn", 0.5433, 0.7314, 0.8107], ["O", 0.046, 0.3693, 0.7802], ["Sn", 0.3553, 0.4157, 0.8493], ["O", 0.1931, 0.8287, 0.9612], ["Sn", 0.5177, 0.3298, 0.9036], ["O", 0.4954, 0.4927, 0.6258], ["O", 0.6395, 0.3211, 0.6258], ["O", 0.8936, 0.6983, 0.8691], ["O", 0.026, 0.5136, 0.9613], ["O", 0.6762, 0.0111, 0.9199], ["Sn", 0.9868, 0.3932, 0.8441], ["Ga", 0.8418, 0.0118, 0.9373], ["Ga", 0.1314, 0.6608, 0.654], ["O", 0.3491, 0.3321, 0.8124], ["O", 0.3659, 0.4592, 0.7306], ["O", 0.3284, 0.8691, 0.7172], ["O", 0.1785, 0.4402, 0.832], ["O", 0.6206, 0.1522, 0.7237], ["O", 0.0114, 0.5067, 0.6296], ["O", 0.6741, 0.8364, 0.9609], ["Sn", 0.0062, 0.0073, 0.6738], ["O", 0.4811, 0.6225, 0.8455], ["O", 0.5227, 0.6655, 0.9181], ["Sn", 0.6896, 0.661, 0.9383], ["O", 0.6667, 0.5105, 0.6717], ["Sn", 0.887, 0.7838, 0.832], ["Sn", 0.9668, 0.4316, 0.7498], ["Sn", 0.2994, 0.9915, 0.6513], ["O", 0.3132, 0.8164, 0.6649], ["O", 0.1756, 0.2122, 0.7605], ["O", 0.814, 0.4606, 0.7221], ["O", 0.1671, 0.9721, 0.6819]]}, "structure_after_r2scan": {"lattice_angstrom": [[9.567, 5.524, 0.0], [-9.567, 5.524, 0.0], [0.0, 0.0, 47.717]], "sites_fractional": [["Ga", 0.9979, 0.5009, 0.5903], ["Ga", 0.1605, 0.8298, 0.5884], ["Ga", 0.9989, 0.9986, 0.5937], ["Ga", 0.1621, 0.3306, 0.5884], ["Ga", 0.3306, 0.6641, 0.5867], ["Ga", 0.3289, 0.1646, 0.5875], ["Ga", 0.4981, 0.4997, 0.5864], ["Ga", 0.6645, 0.8329, 0.5879], ["Ga", 0.4955, 0.9983, 0.5857], ["Ga", 0.6632, 0.3344, 0.5872], ["Ga", 0.8297, 0.6677, 0.5879], ["Ga", 0.8306, 0.1683, 0.587], ["N", 0.1633, 0.6647, 0.5749], ["N", 0.3279, 0.997, 0.5744], ["N", 0.1613, 0.1642, 0.5757], ["N", 0.3291, 0.4965, 0.5744], ["N", 0.4976, 0.8322, 0.5741], ["N", 0.4961, 0.332, 0.5739], ["N", 0.6623, 0.667, 0.5737], ["N", 0.8337, 0.0007, 0.5763], ["N", 0.6627, 0.1665, 0.574], ["N", 0.8325, 0.4997, 0.5752], ["N", 0.9979, 0.8358, 0.5753], ["N", 0.9986, 0.3355, 0.575], ["Ga", 0.1656, 0.6663, 0.534], ["Ga", 0.332, 0.9994, 0.5335], ["Ga", 0.1649, 0.1656, 0.5345], ["Ga", 0.3325, 0.499, 0.5335], ["Ga", 0.5001, 0.833, 0.5333], ["Ga", 0.4994, 0.333, 0.5333], ["Ga", 0.6665, 0.6669, 0.5333], ["Ga", 0.8347, 1.0, 0.5347], ["Ga", 0.6665, 0.167, 0.5333], ["Ga", 0.834, 0.5004, 0.5341], ["Ga", 0.9999, 0.8348, 0.5345], ["Ga", 0.0004, 0.3346, 0.534], ["N", 0.0, 0.5, 0.5202], ["N", 0.1667, 0.8333, 0.5202], ["N", 0.0, 0.0, 0.5202], ["N", 0.1667, 0.3333, 0.5202], ["N", 0.3333, 0.6667, 0.5202], ["N", 0.3333, 0.1667, 0.5202], ["N", 0.5, 0.5, 0.5202], ["N", 0.6667, 0.8333, 0.5202], ["N", 0.5, 0.0, 0.5202], ["N", 0.6667, 0.3333, 0.5202], ["N", 0.8333, 0.6667, 0.5202], ["N", 0.8333, 0.1667, 0.5202], ["Ga", 0.0, 0.5, 0.4791], ["Ga", 0.1667, 0.8333, 0.4791], ["Ga", 0.0, 0.0, 0.4791], ["Ga", 0.1667, 0.3333, 0.4791], ["Ga", 0.3333, 0.6667, 0.4791], ["Ga", 0.3333, 0.1667, 0.4791], ["Ga", 0.5, 0.5, 0.4791], ["Ga", 0.6667, 0.8333, 0.4791], ["Ga", 0.5, 0.0, 0.4791], ["Ga", 0.6667, 0.3333, 0.4791], ["Ga", 0.8333, 0.6667, 0.4791], ["Ga", 0.8333, 0.1667, 0.4791], ["N", 0.1667, 0.6667, 0.4657], ["N", 0.3333, 1.0, 0.4657], ["N", 0.1667, 0.1667, 0.4657], ["N", 0.3333, 0.5, 0.4657], ["N", 0.5, 0.8333, 0.4657], ["N", 0.5, 0.3333, 0.4657], ["N", 0.6667, 0.6667, 0.4657], ["N", 0.8333, 1.0, 0.4657], ["N", 0.6667, 0.1667, 0.4657], ["N", 0.8333, 0.5, 0.4657], ["N", 0.0, 0.8333, 0.4657], ["N", 1.0, 0.3333, 0.4657], ["Ga", 0.1667, 0.6667, 0.4247], ["Ga", 0.3333, 1.0, 0.4247], ["Ga", 0.1667, 0.1667, 0.4247], ["Ga", 0.3333, 0.5, 0.4247], ["Ga", 0.5, 0.8333, 0.4247], ["Ga", 0.5, 0.3333, 0.4247], ["Ga", 0.6667, 0.6667, 0.4247], ["Ga", 0.8333, 1.0, 0.4247], ["Ga", 0.6667, 0.1667, 0.4247], ["Ga", 0.8333, 0.5, 0.4247], ["Ga", 0.0, 0.8333, 0.4247], ["Ga", 1.0, 0.3333, 0.4247], ["N", 0.0, 0.5, 0.4113], ["N", 0.1667, 0.8333, 0.4113], ["N", 0.0, 0.0, 0.4113], ["N", 0.1667, 0.3333, 0.4113], ["N", 0.3333, 0.6667, 0.4113], ["N", 0.3333, 0.1667, 0.4113], ["N", 0.5, 0.5, 0.4113], ["N", 0.6667, 0.8333, 0.4113], ["N", 0.5, 0.0, 0.4113], ["N", 0.6667, 0.3333, 0.4113], ["N", 0.8333, 0.6667, 0.4113], ["N", 0.8333, 0.1667, 0.4113], ["Ga", 0.0, 0.5, 0.3703], ["Ga", 0.1667, 0.8333, 0.3703], ["Ga", 0.0, 0.0, 0.3703], ["Ga", 0.1667, 0.3333, 0.3703], ["Ga", 0.3333, 0.6667, 0.3703], ["Ga", 0.3333, 0.1667, 0.3703], ["Ga", 0.5, 0.5, 0.3703], ["Ga", 0.6667, 0.8333, 0.3703], ["Ga", 0.5, 0.0, 0.3703], ["Ga", 0.6667, 0.3333, 0.3703], ["Ga", 0.8333, 0.6667, 0.3703], ["Ga", 0.8333, 0.1667, 0.3703], ["N", 0.1667, 0.6667, 0.3569], ["N", 0.3333, 1.0, 0.3569], ["N", 0.1667, 0.1667, 0.3569], ["N", 0.3333, 0.5, 0.3569], ["N", 0.5, 0.8333, 0.3569], ["N", 0.5, 0.3333, 0.3569], ["N", 0.6667, 0.6667, 0.3569], ["N", 0.8333, 1.0, 0.3569], ["N", 0.6667, 0.1667, 0.3569], ["N", 0.8333, 0.5, 0.3569], ["N", 0.0, 0.8333, 0.3569], ["N", 1.0, 0.3333, 0.3569], ["H", 0.3333, 1.0, 0.3355], ["H", 0.1667, 0.1667, 0.3355], ["H", 0.3333, 0.5, 0.3355], ["H", 0.5, 0.8333, 0.3355], ["H", 0.6667, 0.6667, 0.3355], ["H", 0.6667, 0.1667, 0.3355], ["H", 0.8333, 0.5, 0.3355], ["H", 0.0, 0.8333, 0.3355], ["H", 1.0, 0.3333, 0.3355], ["Ga", 0.0038, 0.503, 0.9985], ["Ga", 0.1697, 0.8329, 0.9999], ["Ga", 0.0021, 0.0018, 0.9995], ["Ga", 0.1691, 0.3343, 0.0002], ["Ga", 0.3373, 0.669, 0.0012], ["Ga", 0.3346, 0.1665, 0.0005], ["Ga", 0.5049, 0.5021, 0.0005], ["Ga", 0.6711, 0.8347, 0.0007], ["Ga", 0.5034, 0.0016, 0.0019], ["Ga", 0.6722, 0.3324, 0.9974], ["Ga", 0.8358, 0.6665, 0.0], ["Ga", 0.8371, 0.1668, 0.9997], ["N", 0.1709, 0.6684, 0.0137], ["N", 0.336, 0.0007, 0.0136], ["N", 0.169, 0.1679, 0.0135], ["N", 0.3364, 0.5011, 0.0133], ["N", 0.5042, 0.835, 0.0137], ["N", 0.5039, 0.3335, 0.0121], ["N", 0.6693, 0.6684, 0.014], ["N", 0.8363, 0.0003, 0.0137], ["N", 0.6705, 0.1669, 0.0136], ["N", 0.8356, 0.499, 0.0128], ["N", 0.0046, 0.8361, 0.0127], ["N", 0.0029, 0.3346, 0.0127], ["Ga", 0.1666, 0.6666, 0.0544], ["Ga", 0.3333, 0.9999, 0.0545], ["Ga", 0.1667, 0.1667, 0.0544], ["Ga", 0.3336, 0.4999, 0.0544], ["Ga", 0.5008, 0.8336, 0.0547], ["Ga", 0.5012, 0.3334, 0.0537], ["Ga", 0.6673, 0.667, 0.0546], ["Ga", 0.8339, 0.0003, 0.0544], ["Ga", 0.6677, 0.1675, 0.0543], ["Ga", 0.8335, 0.4994, 0.0537], ["Ga", 0.0005, 0.8338, 0.054], ["Ga", 0.0002, 0.3338, 0.0539], ["N", 0.0, 0.5, 0.0678], ["N", 0.1667, 0.8333, 0.0678], ["N", 0.0, 0.0, 0.0678], ["N", 0.1667, 0.3333, 0.0678], ["N", 0.3333, 0.6667, 0.0678], ["N", 0.3333, 0.1667, 0.0678], ["N", 0.5, 0.5, 0.0678], ["N", 0.6667, 0.8333, 0.0678], ["N", 0.5, 0.0, 0.0678], ["N", 0.6667, 0.3333, 0.0678], ["N", 0.8333, 0.6667, 0.0678], ["N", 0.8333, 0.1667, 0.0678], ["Ga", 0.0, 0.5, 0.1089], ["Ga", 0.1667, 0.8333, 0.1089], ["Ga", 0.0, 0.0, 0.1089], ["Ga", 0.1667, 0.3333, 0.1089], ["Ga", 0.3333, 0.6667, 0.1089], ["Ga", 0.3333, 0.1667, 0.1089], ["Ga", 0.5, 0.5, 0.1089], ["Ga", 0.6667, 0.8333, 0.1089], ["Ga", 0.5, 0.0, 0.1089], ["Ga", 0.6667, 0.3333, 0.1089], ["Ga", 0.8333, 0.6667, 0.1089], ["Ga", 0.8333, 0.1667, 0.1089], ["N", 0.1667, 0.6667, 0.1223], ["N", 0.3333, 1.0, 0.1223], ["N", 0.1667, 0.1667, 0.1223], ["N", 0.3333, 0.5, 0.1223], ["N", 0.5, 0.8333, 0.1223], ["N", 0.5, 0.3333, 0.1223], ["N", 0.6667, 0.6667, 0.1223], ["N", 0.8333, 1.0, 0.1223], ["N", 0.6667, 0.1667, 0.1223], ["N", 0.8333, 0.5, 0.1223], ["N", 0.0, 0.8333, 0.1223], ["N", 1.0, 0.3333, 0.1223], ["Ga", 0.1667, 0.6667, 0.1633], ["Ga", 0.3333, 1.0, 0.1633], ["Ga", 0.1667, 0.1667, 0.1633], ["Ga", 0.3333, 0.5, 0.1633], ["Ga", 0.5, 0.8333, 0.1633], ["Ga", 0.5, 0.3333, 0.1633], ["Ga", 0.6667, 0.6667, 0.1633], ["Ga", 0.8333, 1.0, 0.1633], ["Ga", 0.6667, 0.1667, 0.1633], ["Ga", 0.8333, 0.5, 0.1633], ["Ga", 0.0, 0.8333, 0.1633], ["Ga", 1.0, 0.3333, 0.1633], ["N", 0.0, 0.5, 0.1767], ["N", 0.1667, 0.8333, 0.1767], ["N", 0.0, 0.0, 0.1767], ["N", 0.1667, 0.3333, 0.1767], ["N", 0.3333, 0.6667, 0.1767], ["N", 0.3333, 0.1667, 0.1767], ["N", 0.5, 0.5, 0.1767], ["N", 0.6667, 0.8333, 0.1767], ["N", 0.5, 0.0, 0.1767], ["N", 0.6667, 0.3333, 0.1767], ["N", 0.8333, 0.6667, 0.1767], ["N", 0.8333, 0.1667, 0.1767], ["Ga", 0.0, 0.5, 0.2177], ["Ga", 0.1667, 0.8333, 0.2177], ["Ga", 0.0, 0.0, 0.2177], ["Ga", 0.1667, 0.3333, 0.2177], ["Ga", 0.3333, 0.6667, 0.2177], ["Ga", 0.3333, 0.1667, 0.2177], ["Ga", 0.5, 0.5, 0.2177], ["Ga", 0.6667, 0.8333, 0.2177], ["Ga", 0.5, 0.0, 0.2177], ["Ga", 0.6667, 0.3333, 0.2177], ["Ga", 0.8333, 0.6667, 0.2177], ["Ga", 0.8333, 0.1667, 0.2177], ["N", 0.1667, 0.6667, 0.2311], ["N", 0.3333, 1.0, 0.2311], ["N", 0.1667, 0.1667, 0.2311], ["N", 0.3333, 0.5, 0.2311], ["N", 0.5, 0.8333, 0.2311], ["N", 0.5, 0.3333, 0.2311], ["N", 0.6667, 0.6667, 0.2311], ["N", 0.8333, 1.0, 0.2311], ["N", 0.6667, 0.1667, 0.2311], ["N", 0.8333, 0.5, 0.2311], ["N", 0.0, 0.8333, 0.2311], ["N", 1.0, 0.3333, 0.2311], ["H", 0.3333, 1.0, 0.2525], ["H", 0.1667, 0.1667, 0.2525], ["H", 0.3333, 0.5, 0.2525], ["H", 0.5, 0.8333, 0.2525], ["H", 0.6667, 0.6667, 0.2525], ["H", 0.6667, 0.1667, 0.2525], ["H", 0.8333, 0.5, 0.2525], ["H", 0.0, 0.8333, 0.2525], ["H", 1.0, 0.3333, 0.2525], ["O", 0.8157, 0.6727, 0.6249], ["Sn", 0.9867, 0.3268, 0.6525], ["O", 0.9995, 0.1286, 0.9113], ["O", 0.0791, 0.1412, 0.8117], ["O", 0.8221, 0.1493, 0.9612], ["O", 0.9613, 0.0035, 0.7174], ["Ga", 0.0585, 0.1877, 0.7296], ["O", 0.4887, 0.1299, 0.771], ["O", 0.9131, 0.1843, 0.8473], ["O", 0.8303, 0.8447, 0.9177], ["Ga", 0.6708, 0.1571, 0.9439], ["Sn", 0.6369, 0.3261, 0.7429], ["O", 0.9156, 0.421, 0.8808], ["O", 0.6144, 0.2437, 0.8246], ["O", 0.7579, 0.872, 0.8267], ["Sn", 0.7643, 0.1149, 0.7034], ["Sn", 0.3249, 0.4941, 0.6507], ["O", 0.3418, 0.6588, 0.6255], ["Ga", 0.0322, 0.1482, 0.8709], ["O", 0.5062, 0.383, 0.8659], ["Sn", 0.7177, 0.4324, 0.807], ["O", 0.0267, 0.6687, 0.6862], ["O", 0.994, 0.9652, 0.8637], ["O", 0.9357, 0.7568, 0.7311], ["O", 0.4972, 0.6653, 0.669], ["O", 0.9226, 0.1376, 0.6739], ["O", 0.0167, 0.014, 0.6316], ["O", 0.6472, 0.8219, 0.6269], ["O", 0.3861, 0.566, 0.7855], ["O", 0.8321, 0.8007, 0.6777], ["Sn", 0.9964, 0.86, 0.8979], ["O", 0.4904, 0.884, 0.8131], ["O", 0.3367, 0.1605, 0.6261], ["O", 0.8243, 0.2046, 0.6248], ["O", 0.1601, 0.4979, 0.6707], ["O", 0.8339, 0.6749, 0.9625], ["O", 0.3565, 0.6773, 0.9616], ["Sn", 0.4019, 0.0497, 0.7336], ["O", 0.0246, 0.6957, 0.9116], ["Sn", 0.1587, 0.6589, 0.9358], ["Sn", 0.3446, 0.5047, 0.9376], ["O", 0.441, 0.2458, 0.7247], ["O", 0.907, 0.4938, 0.8236], ["O", 0.6749, 0.6523, 0.7258], ["Ga", 0.8728, 0.5506, 0.8911], ["O", 0.5045, 0.1553, 0.9159], ["Sn", 0.1095, 0.0228, 0.7809], ["O", 0.935, 0.2593, 0.7286], ["O", 0.9087, 0.967, 0.773], ["O", 0.1619, 0.8214, 0.6271], ["Sn", 0.676, 0.6734, 0.6494], ["Sn", 0.3355, 0.9992, 0.9375], ["O", 0.8077, 0.2874, 0.6762], ["Sn", 0.1656, 0.1691, 0.937], ["Sn", 0.5144, 0.837, 0.9353], ["Sn", 0.2103, 0.3665, 0.793], ["O", 0.6675, 0.3039, 0.9598], ["O", 0.5961, 0.4392, 0.7712], ["Sn", 0.5753, 0.0799, 0.8017], ["O", 0.3034, 0.1331, 0.9618], ["Ga", 0.4885, 0.3213, 0.6467], ["O", 0.6399, 0.7526, 0.7735], ["O", 0.5134, 0.5242, 0.9616], ["Sn", 0.4905, 0.8285, 0.6503], ["Sn", 0.121, 0.7751, 0.7234], ["O", 0.2098, 0.2831, 0.8747], ["Sn", 0.8227, 0.6231, 0.6992], ["Sn", 0.7964, 0.8533, 0.7389], ["Sn", 0.5216, 0.5632, 0.7558], ["Sn", 0.8749, 0.0632, 0.8089], ["Sn", 0.6513, 0.1713, 0.6482], ["O", 0.1627, 0.2252, 0.6984], ["O", 0.0497, 0.8642, 0.8081], ["O", 0.7288, 0.6103, 0.8168], ["O", 0.3546, 0.3356, 0.9213], ["O", 0.5016, 0.9968, 0.9615], ["O", 0.1976, 0.3382, 0.9612], ["O", 0.7563, 0.1123, 0.7891], ["O", 0.9987, 0.0329, 0.9612], ["O", 0.3849, 0.369, 0.6701], ["O", 0.1804, 0.0104, 0.9145], ["Ga", 0.345, 0.3245, 0.7072], ["O", 0.1568, 0.3429, 0.6278], ["O", 0.6932, 0.946, 0.7265], ["O", 0.4966, 0.9942, 0.6251], ["O", 0.7041, 0.5111, 0.9118], ["O", 0.7813, 0.36, 0.7733], ["O", 0.3445, 0.8384, 0.9179], ["O", 0.4789, 0.1597, 0.668], ["O", 0.2019, 0.964, 0.7519], ["O", 0.2154, 0.5384, 0.9148], ["O", 0.1048, 0.6177, 0.7463], ["O", 0.6246, 0.0038, 0.6716], ["Sn", 0.5406, 0.7334, 0.8107], ["O", 0.0379, 0.3648, 0.7826], ["Sn", 0.3568, 0.4185, 0.8497], ["O", 0.194, 0.8315, 0.9611], ["Sn", 0.5192, 0.334, 0.9038], ["O", 0.4932, 0.4914, 0.6257], ["O", 0.6363, 0.32, 0.6259], ["O", 0.8918, 0.7006, 0.8692], ["O", 0.027, 0.5162, 0.9611], ["O", 0.6771, 0.0144, 0.9199], ["Sn", 0.9853, 0.3963, 0.8437], ["Ga", 0.8442, 0.0174, 0.9372], ["Ga", 0.1316, 0.6603, 0.6544], ["O", 0.3483, 0.3334, 0.8129], ["O", 0.3669, 0.4624, 0.7305], ["O", 0.3255, 0.8654, 0.7187], ["O", 0.1777, 0.4424, 0.8329], ["O", 0.6172, 0.1523, 0.7235], ["O", 0.0107, 0.5074, 0.6298], ["O", 0.6743, 0.8393, 0.9608], ["Sn", 0.0049, 0.0073, 0.6736], ["O", 0.4794, 0.6253, 0.8456], ["O", 0.523, 0.67, 0.9179], ["Sn", 0.6898, 0.6663, 0.9385], ["O", 0.6678, 0.5129, 0.6726], ["Sn", 0.8842, 0.7866, 0.8323], ["Sn", 0.9605, 0.4266, 0.7514], ["Sn", 0.2974, 0.9899, 0.6511], ["O", 0.3134, 0.8168, 0.6655], ["O", 0.173, 0.2153, 0.7608], ["O", 0.8108, 0.4599, 0.7228], ["O", 0.1674, 0.9762, 0.6815]]}, "definitions": "The barrier for holes is the channel's valence edge less the insulator's, and that for electrons is the insulator's conduction edge less the channel's. By our own rule, the glass's valence edge passes over one filled level for every 20 anions, which in oxides usually puts it 0.2 to 0.7 eV under the highest, and with nitrogen can put it further. Its conduction edge passes over up to as many empty levels that are spread over fewer than ten atoms.", "notes_on_the_results": {"known_limit": "Against 12 measured cases on GaN and SiC, ten of this method's conduction edges were within about 0.8 eV, as often high as low. MgO's was about 3 eV too low, and that of an oxide of Al and Ti 1.5 eV too high. So a change in the barrier for electrons between insulators was no better than predicting none. "}, "run_times": ["r²SCAN and HSE06 on the channel's crystal (4 atoms): 11 s on 16 vCPUs (Intel Xeon).", "melt, quench and vibrations of the glass with PET-MAD, 6 runs (116 atoms): 1,945 to 2,359 s each on 4 vCPUs (AMD EPYC, Intel Xeon).", "r²SCAN relaxation of the glass in the DFT code, 6 runs (116 atoms): 123 to 520 s each on 16 vCPUs (AMD EPYC, Intel Xeon).", "levels of the glass in the DFT code, once with HSE06 and twice with dielectric-dependent PBE0, 6 runs (116 atoms): 634 to 884 s each on 16 vCPUs (Intel Xeon).", "melt and quench of the insulator on the channel with PET-MAD, 10 runs (293 atoms): 682 to 1,850 s each on 16 vCPUs (AMD EPYC, Intel Xeon).", "r²SCAN relaxation of the stack in the DFT code, 10 runs (383 atoms): 362 to 618 s each on 16 vCPUs (AMD EPYC, Intel Xeon)."]}